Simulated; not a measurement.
{"formula": "CaMgAg4", "space_group": "C2/m", "property": "Bader charges", "method": {"name": "r²SCAN, with Bader's analysis of the density", "program": "our DFT code", "known_error": "In our tests on over 100 crystals, our DFT code's and VASP's mean charges of an element differed by 0.01 e in the median, and by about 0.3 e at most, in perchlorates, where our DFT code's match a calculation with all the electrons."}, "notes": ["A Bader charge is not an oxidation state: in a salt it's usually smaller, and in an alloy it also counts how the atoms share the space.", "Our own script averages the atoms' charges, and gives any maximum of the density on a bond between two like atoms of a non-metal or metalloid to those atoms.", "Electrons between the atoms, as in an electride, count as an atom's unless the density has a maximum there."], "values": {"mean_charges_e": {"Ca": 1.36, "Mg": 1.54, "Ag": -0.73}, "mean_basin_volumes_Å3": {"Ca": 13.5, "Mg": 6.6, "Ag": 24.9}}, "structure": {"cell": {"a": 9.824, "b": 3.687, "c": 7.005, "beta": 109.67}, "sites": [["Ca", "2a", 0, 0, 0], ["Mg", "2c", 0, 0, 0.5], ["Ag", "4i", 0.3291, 0, 0.1933], ["Ag", "4i", 0.3352, 0, 0.6446]], "relaxed_in": "r²SCAN", "starting_structure": "a calculated one from the Alexandria database"}, "ground_state": {"method": "r²SCAN", "program": "our DFT code", "energy_above_hull_meV_per_atom": 77, "magnetic_order": "none"}, "run_times": {"this_property": ["Our DFT code, r²SCAN single point with Bader charges (6 atoms, 810 k-points): 61 s on 4 vCPUs (Intel Xeon)."]}}